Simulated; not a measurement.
{"formula": "TbCr2Si2", "space_group": "I4/mmm", "property": "altermagnetism and spin splitting", "method": {"name": "r²SCAN", "program": "our DFT code", "known_error": "Its classing of a given order agreed with a second analysis for all 137 antiferromagnets in our tests, so it is as sure as the calculated order and structure."}, "notes": ["In the calculated order, spins are opposed in all of the Cr–Cr pairs at 2.82 Å and in none at 3.99 Å. The real crystal's pattern can be another.", "The class leaves out the moments of the 4f electrons that are held in the core, and so holds only while those have no order of their own.", "The remaining notes are on the crystal's structure and ground state.", "Tb is calculated as trivalent, with its 4f electrons held in the core, so their moment and levels are left out. Its PAW file is pslibrary's, regenerated with an added f projector that was set by agreement with VASP.", "r²SCAN can give a metal moments that are too large, or that the real one lacks, and can choose the wrong order.", "r²SCAN's large moments on Cr made several metals' volumes over 5% too large in our tests."], "structure": {"cell": {"a": 3.986, "c": 10.7}, "sites": [["Tb", "2a", 0, 0, 0], ["Cr", "4d", 0, 0.5, 0.25], ["Si", "4e", 0, 0, 0.3885]], "relaxed_in": "r²SCAN", "starting_structure": "a calculated one from the Materials Project"}, "values": {"is_altermagnet_without_4f_moments": false, "largest_spin_moment_within_a_sphere_without_4f_moments_μB": 2.89}, "ground_state": {"method": "r²SCAN", "program": "our DFT code", "energy_above_hull_meV_per_atom": 0, "magnetic_order_without_4f_moments": "antiferromagnetic"}, "notes_on_the_results": {"notes": ["It isn't an altermagnet, since an inversion takes one spin's atoms to the other's, which makes the two spins' bands the same at every k-point. None of the orders that were searched is one."]}}